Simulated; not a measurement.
{"formula": "Sc2Zr3", "space_group": "R-3m", "property": "Bader charges", "method": {"name": "r²SCAN, with Bader's analysis of the density", "program": "our DFT code", "known_error": "In our tests on over 100 crystals, our DFT code's and VASP's mean charges of an element differed by 0.01 e in the median, and by about 0.3 e at most, in perchlorates, where our DFT code's match a calculation with all the electrons."}, "notes": ["Sites are numbered by element in the order of the structure's list, and are given only where an element's atoms differ by 0.05 e or more.", "A Bader charge is not an oxidation state: in a salt it's usually smaller, and in an alloy it also counts how the atoms share the space.", "Our own script averages the atoms' charges, and gives any maximum of the density on a bond between two like atoms of a non-metal or metalloid to those atoms.", "Electrons between the atoms, as in an electride, count as an atom's unless the density has a maximum there.", "The remaining notes are on the crystal's structure and ground state.", "Another structure of this formula, one from our own calculations in space group P-1, lies 76 meV per atom below the crystal."], "caution": "The crystal's structure or ground state is in some doubt; see the notes after the results.", "structure": {"cell": {"a": 3.218, "c": 39.778}, "sites": [["Sc", "6c", 0, 0, 0.4], ["Zr", "3a", 0, 0, 0], ["Zr", "6c", 0, 0, 0.1987]], "relaxed_in": "r²SCAN", "starting_structure": "a calculated one from the Alexandria database"}, "values": {"mean_charges_e": {"Sc": 0.89, "Zr": -0.6}, "charges_of_unlike_sites_e": {"Zr1": -0.94, "Zr2": -0.42}, "mean_basin_volumes_Å3": {"Sc": 16.4, "Zr": 28.7}}, "ground_state": {"method": "r²SCAN", "program": "our DFT code", "energy_above_hull_meV_per_atom": 90, "magnetic_order": "antiferromagnetic"}, "notes_on_the_results": {"notes": ["The remaining notes are on the crystal's structure and ground state.", "DFT often gives a metal weak moments that the real one lacks, so this one's may not be real."]}, "run_times": {"this_property": ["Our DFT code, r²SCAN single point with Bader charges (5 atoms, 675 k-points, spin-polarised): 5.7 min on 4 vCPUs (AMD EPYC)."]}}